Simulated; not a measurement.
{"formula": "RbLiPaTe4", "space_group": "P2_1/m", "property": "Bader charges", "method": {"name": "r²SCAN+rVV10, with Bader's analysis of the density", "program": "our DFT code", "known_error": "In our tests on over 100 crystals, our DFT code's and VASP's mean charges of an element differed by 0.01 e in the median, and by about 0.3 e at most, in perchlorates, where our DFT code's match a calculation with all the electrons."}, "notes": ["Sites are numbered by element in the order of the structure's list, and are given only where an element's atoms differ by 0.05 e or more.", "A Bader charge is not an oxidation state: in a salt it's usually smaller, and in an alloy it also counts how the atoms share the space.", "Our own script averages the atoms' charges, and gives any maximum of the density on a bond between two like atoms of a non-metal or metalloid to those atoms.", "Electrons between the atoms, as in an electride, count as an atom's unless the density has a maximum there.", "The values leave out spin–orbit coupling.", "The remaining notes are on the crystal's structure and ground state.", "Few compounds of Pa have been made, so a missing competing phase is likelier than usual.", "DFT can miss strong correlation in the 5f bands of protactinium, so the real states at the Fermi level may be quite different."], "structure": {"cell": {"a": 7.648, "b": 6.271, "c": 10.08, "beta": 109.87}, "sites": [["Rb", "2e", 0.2261, 0.25, 0.0535], ["Li", "2e", 0.7419, 0.25, 0.6896], ["Pa", "2e", 0.2714, 0.25, 0.5631], ["Te", "2e", 0.5398, 0.25, 0.852], ["Te", "2e", 0.5618, 0.25, 0.4136], ["Te", "4f", 0.0257, 0.5092, 0.6988]], "relaxed_in": "r²SCAN+rVV10", "starting_structure": "a calculated one from the Alexandria database"}, "values": {"mean_charges_e": {"Rb": 0.79, "Li": 0.86, "Pa": 1.87, "Te": -0.88}, "charges_of_unlike_sites_e": {"Te1": -1.05, "Te2": -0.99, "Te3": -0.74}, "mean_basin_volumes_Å3": {"Rb": 29.3, "Li": 3.6, "Pa": 22.2, "Te": 43.0}}, "ground_state": {"method": "r²SCAN+rVV10", "program": "our DFT code", "energy_above_hull_meV_per_atom": 57, "magnetic_order": "none"}, "notes_on_the_results": {"notes": ["The remaining notes are on the crystal's structure and ground state.", "Spin–orbit coupling takes the ground state's density of states at the Fermi level from 0.15 to 0.24 per eV per atom."]}, "run_times": {"this_property": ["Our DFT code, r²SCAN+rVV10 single point with Bader charges (14 atoms, 210 k-points): 36 s on 16 vCPUs (Intel Xeon)."]}}